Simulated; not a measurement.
{"formula": "Cd7ZnTe8", "space_group": "F-43m", "property": "surface energy and band edges", "of": {"face": "(3 3 1)", "terminations": ["4 Cd, with 4 Te at 0.34 Å beneath it as cut", "Te, with 3 Te at 0.12 Å beneath it as cut"]}, "method": {"name": "r²SCAN+rVV10 on a slab", "program": "dft"}, "notes": ["The cut breaks 5.5 Cd–Te (2.80 to 2.83 Å) and 1.1 Zn–Te (2.68 Å) bonds per nm², for the two new faces together.", "The slab's two sides differ, so its energy and stress are their means, and any pair of numbers is in the order of the terminations.", "The slab is bare and stoichiometric. A learned potential (PET-OMat) chose its cut.", "The values leave out spin–orbit coupling.", "The remaining notes are on the crystal's structure and ground state.", "Without spin–orbit coupling, a narrow gap in r²SCAN+rVV10 of a compound of Sb, Te, Hg or Tl can be too wide as well as too narrow.", "With spin–orbit coupling a gap in r²SCAN+rVV10 is usually too narrow, so it needn't be nearer the real one than the gap without."], "caution": "Some of these results are doubtful; see the notes after them.", "values": {"mean_surface_energy_J_per_m2": null, "ionisation_energy_eV": null, "electron_affinity_eV": null}, "structure": {"cell": {"a": 12.924}, "sites": [["Cd", "4a", 0, 0, 0], ["Cd", "24g", 0.0015, 0.25, 0.25], ["Zn", "4b", 0.5, 0.5, 0.5], ["Te", "16e", 0.3804, 0.3804, 0.3804], ["Te", "16e", 0.8749, 0.8749, 0.8749]], "relaxed_in": "r²SCAN+rVV10", "starting_structure": "an ordered model of a disordered alloy, made by putting other elements into a structure from the Materials Project or the Crystallography Open Database and relaxing it with the learned potential PET-OMat", "slab": {"atoms": 96, "thickness_A": 17.8, "surface_cell": {"a": 9.14, "b": 20.43, "gamma": 77.1}}}, "ground_state": {"method": "r²SCAN+rVV10", "program": "dft", "energy_above_hull_meV_per_atom": 7, "magnetic_order": "none"}, "notes_on_the_results": {"notes": ["As cut, the slab seems to have an electric field inside, from a polar cut or from charge that passes between its sides, and it wasn't relaxed. Another termination of this face needn't have one. Such a field tilts a slab's levels, and makes its energy depend on its thickness. So its figures are unreliable, and none is given as a value.", "The remaining notes are on the crystal's structure and ground state.", "The ground state's band edges weren't searched for again with spin–orbit coupling, so its gap with that may be too wide."], "on_the_method": {"known_error": "None applies, since it gives no value."}}, "run_times": {"this_property": ["The learned potential PET-OMat, first guess at the structure, which DFT may not use (16 atoms): 8 s on 4 vCPUs (AMD EPYC).", "The learned potential PET-OMat, screening and relaxations of candidate slabs, 4 runs (at most 128 atoms): from 57 s (1 face) to 3.3 min (7 faces) on 16 vCPUs, summing to 7.5 min.", "r²SCAN+rVV10 single point, 27 runs: from 14 s (16 atoms, 36 k-points) to 10 min (96 atoms, 20 k-points, cell with vacuum) on 16 vCPUs, summing to 70 min.", "r²SCAN+rVV10 single point, 5 runs: from 27 s (16 atoms, 36 k-points) to 62 s (16 atoms, 72 k-points) on 4 vCPUs (AMD EPYC), summing to 3.7 min.", "r²SCAN+rVV10 relaxation in a fixed cell, 10 runs (4 k-points, cell with vacuum): from 34 s (32 atoms, 6 steps) to 4.4 min (96 atoms, 6 steps) on 16 vCPUs (AMD EPYC), summing to 22 min.", "r²SCAN+rVV10 single point with band energies, 5 runs (cell with vacuum): from 42 s (48 atoms, 9 k-points, bands at 8 k-points) to 9.1 min (96 atoms, 6 k-points, bands at 14 k-points) on 16 vCPUs, summing to 28 min.", "r²SCAN+rVV10 single point with band energies, 2 runs (16 atoms, bands at 1 k-point): 10 s (16 k-points) and 14 s (3×3×3 k-mesh) on 4 vCPUs (AMD EPYC).", "HSE06 single point (16 atoms, 3×3×3 k-mesh): 25 s on 16 vCPUs (AMD EPYC).", "HSE06 single point, 3 runs (cell with vacuum): from 22 min (32 atoms, 4 k-points) to 45 min (48 atoms, 2 k-points) on 16 vCPUs (AMD EPYC), summing to 91 min.", "HSE06 single point, 2 runs (64 atoms, 4 k-points, cell with vacuum): 2.0 to 4.0 h each on 32 vCPUs.", "Together these used 252 vCPU-hours.", "These runs were for 8 cuts of its faces together."]}}